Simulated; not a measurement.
{"formula": "SrCdGe", "space_group": "Pnma", "property": "Seebeck coefficient against doping and temperature", "of": {"carriers": "holes"}, "method": {"name": "Boltzmann equation at a constant relaxation time, on HSE06's bands with spin–orbit coupling, as our own script fitted them to its levels and r²SCAN's", "program": "The DFT code and BoltzTraP2 26.3.1", "known_error": "In our tests on five undoped semimetals at 300 K, it had the wrong sign in two, and missed the measured coefficients by 8 to 79 μV/K, while it gave another, Fe₂VAl, a false gap of about 1 eV. In later tests with the DFT code on ScAs and WSi₂, whose bands overlap by over 1 eV, it had the right signs, and missed their small coefficients by up to 7 μV/K. Our only test on a doped crystal whose bands overlap by over 0.1 eV in r²SCAN was Cu₃SbSe₄, which is really a semiconductor, and there it missed measured coefficients by up to 370 μV/K. Our checks add no k-points between the lines that a note describes, so a value can occasionally be off by several times what they show, above all where many bands cross near an edge, as in a supercell."}, "notes": ["Each mass is that of one parabolic band with as many holes and the same conductivity or Seebeck coefficient. Those are of the holes alone, and count the undoped crystal's own among them.", "The values without an axis are for grains of all orientations side by side.", "While one sign of carrier conducts, the coefficient depends on how the relaxation time changes with energy, and not on its length. The second set of values has scattering in proportion to the density of states, which in doped crystals missed measurements by more, nearly always falling short, and sometimes had the wrong sign. Among undoped semimetals it had the measured sign in CoSi, NbP, NbAs, TaAs and ScAs, but on r²SCAN's bands not in Fe₂VAl.", "Doping only moves the Fermi level in the static crystal's bands, which is crude at 10²¹ per cm³. Phonon drag and polarons are left out, and whether the crystal can be so doped or so heated isn't calculated."], "caution": "Some of these results are doubtful; see the notes after them.", "structure": {"cell": {"a": 7.851, "b": 4.645, "c": 8.429}, "sites": [["Sr", "4c", 0.0114, 0.25, 0.1918], ["Cd", "4c", 0.1582, 0.25, 0.5711], ["Ge", "4c", 0.2801, 0.25, 0.8948]], "relaxed_in": "r²SCAN", "starting_structure": "a calculated one from the Materials Project"}, "values": {"net_doping_per_cm3": [1e+18, 1e+19, 1e+20, 1e+21], "seebeck_coefficient_microvolt_per_K": {"300 K": [-29, -27, -2, 17], "600 K": [-40, -38, -6, 39], "900 K": [-42, -40, -12, 57]}, "seebeck_coefficient_with_scattering_by_density_of_states_microvolt_per_K": {"300 K": [27, 28, 22, -2], "600 K": [21, 21, 26, 5], "900 K": [20, 21, 27, 12]}, "seebeck_coefficient_by_axis_microvolt_per_K": {"a": {"300 K": [12, 13, 13, 20], "600 K": [16, 17, 31, 41], "900 K": [24, 25, 42, 56]}, "b": {"300 K": [-47, -45, -13, 21], "600 K": [-62, -59, -19, 43], "900 K": [-62, -60, -28, 64]}, "c": {"300 K": [null, null, null, 11], "600 K": [null, null, null, 33], "900 K": [-55, -53, -28, 51]}}, "conductivity_over_relaxation_time_1e18_per_ohm_m_s": {"300 K": [17, null, null, 57], "600 K": [20, 20, 19, 57], "900 K": [26, 26, 25, 55]}, "conductivity_over_relaxation_time_by_axis_1e18_per_ohm_m_s": {"a": {"300 K": [12, 12, 13, 46], "600 K": [13, 13, 14, 45], "900 K": [16, 16, 16, 43]}, "b": {"300 K": [16, 16, 13, 61], "600 K": [20, 20, 18, 60], "900 K": [27, 27, 26, 59]}, "c": {"300 K": [null, null, null, 65], "600 K": [null, null, null, 64], "900 K": [36, 35, 34, 63]}}, "undoped_seebeck_coefficient_microvolt_per_K": {"300 K": -29, "600 K": -41, "900 K": -42}, "undoped_seebeck_coefficient_with_scattering_by_density_of_states_microvolt_per_K": {"300 K": 27, "600 K": 21, "900 K": 20}, "undoped_seebeck_coefficient_by_axis_microvolt_per_K": {"a": {"300 K": 12, "600 K": 16, "900 K": 23}, "b": {"300 K": -47, "600 K": -62, "900 K": -63}, "c": {"300 K": null, "600 K": null, "900 K": -56}}, "undoped_conductivity_over_relaxation_time_1e18_per_ohm_m_s": {"300 K": 17, "600 K": 20, "900 K": 26}, "undoped_conductivity_over_relaxation_time_by_axis_1e18_per_ohm_m_s": {"a": {"300 K": 12, "600 K": 13, "900 K": 16}, "b": {"300 K": 16, "600 K": 20, "900 K": 27}, "c": {"300 K": null, "600 K": null, "900 K": 36}}, "undoped_carriers_of_each_sign_per_cm3": {"300 K": 8.3e+19, "600 K": 1.2e+20, "900 K": 1.7e+20}, "fermi_level_below_the_valence_band_top_eV": {"300 K": [0.1, 0.1, 0.14, 0.49], "600 K": [0.12, 0.12, 0.16, 0.48], "900 K": [0.13, 0.13, 0.17, 0.47]}, "conductivity_mass_in_electron_masses": {"300 K": [null, null, null, 0.49], "600 K": [0.35, 0.35, 0.37, 0.5], "900 K": [0.39, 0.39, 0.4, 0.52]}, "seebeck_mass_in_electron_masses": {"300 K": [null, null, null, 0.58], "600 K": [0.53, 0.54, 0.56, 0.65], "900 K": [0.59, 0.6, 0.61, 0.68]}, "highest_power_factor_over_relaxation_time_1e10_W_per_m_K2_s": {"300 K": null, "600 K": 11, "900 K": 18}, "doping_at_that_power_factor_per_cm3": {"300 K": null, "600 K": 6e+20, "900 K": 9e+20}, "seebeck_coefficient_at_that_power_factor_microvolt_per_K": {"300 K": null, "600 K": 55, "900 K": 60}, "overlap_of_these_bands_eV": 0.23}, "ground_state": {"method": "r²SCAN", "program": "dft", "energy_above_hull_meV_per_atom": 0, "magnetic_order": "none"}, "notes_on_the_results": {"notes": ["The bands are r²SCAN's, corrected by a fit to HSE06's own levels at 50 k-points. Near the edges the fit misses a point that is left out of it by about 19 meV, on average.", "The bands have an overlap of 0.23 eV, against an overlap of 0.26 eV in r²SCAN with spin–orbit coupling. A narrow gap or an overlap can change much with the method, and these results with it. HSE06 was made self-consistent on a thin k-mesh, which can widen a narrow gap by about 0.05 eV.", "Within 0.3 eV of their top, the valence bands have maxima at a point near k = (0, 0.08, 0) (2 valleys). Here k is in the reciprocal axes of the conventional cell. Valleys with a barrier of under 15 meV between them count as one. Where two bands cross, the interpolation can make the crossing look like a valley.", "The sums count the calculated bands' states within 1.2 eV of the band edges, with BoltzTraP2's limit on the Fermi function's argument (fd._FD_XMAX) set to 60. For the second set, our script finds the mean squared velocity at each energy in bins of 0.005 meV, on up to eight randomly shifted k-meshes.", "BoltzTraP2 interpolated the bands from 2,207 k-points that symmetry leaves distinct, and misses further points near the edges by about 3 meV. The crystal's lattice planes lie up to 8.4 Å apart, so each k-point near a band edge was put on a line of 16 across the zone, at right angles to those planes. As a check, the sums were repeated with lines of half as many, and with a Fourier series that is smoother from one line to the next, and on a coarser mesh of the interpolated bands, each time with other random shifts. That changes the given tables of Seebeck coefficients and conductivities by 5% or less, with a coefficient's size taken as at least 86 μV/K and at most 500. Any that it changes by over 5%, or doesn't give, is null, as is an axis's coefficient wherever its conductivity is. So is any mass or power factor that rests on one, or itself changes by over 10%, or whose best doping isn't settled.", "If the real crystal has a gap, even HSE06 may leave it too narrow or closed, since the structure was relaxed without one, which can move the bonds that set it.", "The undoped crystal's own electrons and holes change the coefficient by 10 μV/K or more up to 10²⁰ per cm³ at 300 K, up to 10²⁰ at 600 K and up to 10²⁰ at 900 K, and the second set's often at heavier doping and lower temperature too. Those values, of which some even have their sign reversed, hang on the overlap, and on giving electrons and holes the same relaxation time.", "The undoped values hang on the overlap, and the coefficient above all on the assumption that electrons and holes have the same relaxation time. At 300, 600 and 900 K the two sets disagree even in its sign, so the bands alone don't settle it.", "The highest power factor is sought among the dopings of 10¹⁷ to 10²¹ per cm³ that give the coefficient the carriers' own sign, and leave the Fermi level within 0.5 eV of the overlap. At 600 and 900 K its coefficient is under 100 μV/K in size, so the carriers' own conduction of heat would leave a poor thermoelectric."]}, "run_times": {"this_property": ["r²SCAN+SOC single point with band energies, 11 runs (12 atoms, 168 k-points): from 24 s (bands at 8 k-points) to 89 s (bands at 84 k-points) on 16 vCPUs, summing to 9.4 min.", "Gaussian-process model of a hybrid's correction to the bands, 4 runs: 1 to 3 s each on 4 vCPUs (AMD EPYC), summing to 9 s.", "HSE06+SOC single point with band energies, 6 runs (12 atoms, 18 k-points, light settings): from 88 s to 1.9 min (both of those: bands at 6 k-points) on 32 vCPUs, summing to 10 min.", "r²SCAN+SOC single point with band energies, 19 runs (12 atoms, 168 k-points): from 54 s to 2.8 min (both of those: bands at 85 k-points) on 16 vCPUs (Intel Xeon), summing to 29 min.", "BoltzTraP2, band interpolation and Boltzmann transport, 4 runs (12 atoms, 9 bands): from 41 s to 88 s (both of those: 2,207 irreducible k-points) on 4 vCPUs, summing to 4.5 min.", "BoltzTraP2, band interpolation and search for valleys (12 atoms, 9 bands, 609 irreducible k-points): 13 s on 4 vCPUs (Intel Xeon).", "Together these used 16 vCPU-hours."]}}